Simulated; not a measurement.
{"series": "Binding of C₂H₃O₂⁻, to give M(I) with 1 × acetate, at a net charge of 0", "what_changes": "the element M", "about": "These values are gathered from the members' own records, and the series may have further members that aren't given here. A pair of members is compared in the methods that have both. The methods disagree on it if two put it in opposite orders, each by more than any stated margin, and it's otherwise too close to tell if one is within that margin. Signs are counted likewise. A percentage is null where the mean size is within the margin. Agreement between methods doesn't show that they're right.", "quantities": [{"quantity": "log₁₀ K of binding, with 12 outer waters", "methods_and_checks": ["Single points in def2-TZVPD and SMD water, with any CCSD(T) in a local approximation (DLPNO) and near its basis limit, on B3LYP-D4's structures and vibrations of the lowest forms that a learned potential proposed, at 25 °C. Any CCSD(T) has ωB97M-V's outer waters. All methods share their arrangements, which scatter by about 6 kJ/mol a solute, so small differences between members may be chance. Against 553 binding constants that were measured, or follow from measured constants, ωB97M-V's values with 12 outer waters were 2.5 powers of ten off on average (50% of their mean size), with a mean error of +1.8. The other methods' average misses were: PBE0-D3(BJ) 3.3, r²SCAN-D4 2.9, CCSD(T) 2.5 (on 131). Between like-charged cases that differ only in the ion or the ligand, the 2741 changes were off by 67% of their measured mean size, and 92% of the 1754 of a power of ten or more had the right sign. Within one oxidation state, the 2708 changes were off by 67% of their measured mean size, and 92% of the 1736 of a power of ten or more had the right sign. The check of ωB97M-V, whose marks were 2 powers of ten, 50% and 85%, was missed."], "members": [{"member": "Cu", "note": "[Cu(H₂O)₄]⁺ + C₂H₃O₂⁻ ⇌ [Cu(C₂H₃O₂)(H₂O)] + 3 H₂O.", "ωB97M-V": 1.6, "PBE0-D3(BJ)": 2.6, "r²SCAN-D4": 3.2, "CCSD(T)": 5.8}, {"member": "Ag", "note": "[Ag(H₂O)₄]⁺ + C₂H₃O₂⁻ ⇌ [Ag(C₂H₃O₂)(H₂O)₂] + 2 H₂O. Its record lists a doubt.", "ωB97M-V": 0.0, "PBE0-D3(BJ)": 1.3, "r²SCAN-D4": 0.2}, {"member": "Au", "note": "[Au(H₂O)₂]⁺ + C₂H₃O₂⁻ ⇌ [Au(C₂H₃O₂)(H₂O)] + H₂O.", "ωB97M-V": 4.8, "PBE0-D3(BJ)": 3.5, "r²SCAN-D4": 4.4, "CCSD(T)": 6.6}], "agreement": {"margin": 0.5, "all methods": {"on_each_member's_sign": {"agree": 2, "disagree": 0, "too_close_to_tell": 1}, "on_each_pair's_order": {"agree": 3, "disagree": 0}}, "PBE0-D3(BJ) against ωB97M-V": {"on_each_member's_sign": {"agree": 2, "disagree": 0, "too_close_to_tell": 1}, "on_each_pair's_order": {"agree": 3, "disagree": 0}, "mean_difference": 0.333, "mean_absolute_difference_as_percent_of_the_mean_size": 56.2, "mean_absolute_difference_in_changes_between_members_as_percent_of_their_mean_size": 54.2}, "r²SCAN-D4 against ωB97M-V": {"on_each_member's_sign": {"agree": 2, "disagree": 0, "too_close_to_tell": 1}, "on_each_pair's_order": {"agree": 3, "disagree": 0}, "mean_difference": 0.467, "mean_absolute_difference_as_percent_of_the_mean_size": 34.4, "mean_absolute_difference_in_changes_between_members_as_percent_of_their_mean_size": 41.7}, "CCSD(T) against ωB97M-V": {"on_each_member's_sign": {"agree": 2, "disagree": 0}, "on_each_pair's_order": {"agree": 1, "disagree": 0}, "mean_difference": 3.0, "mean_absolute_difference_as_percent_of_the_mean_size": 93.7, "mean_absolute_difference_in_changes_between_members_as_percent_of_their_mean_size": 75.0}}}, {"quantity": "log₁₀ K of binding, with no outer waters", "methods_and_checks": ["Single points in def2-TZVPD and SMD water, with any CCSD(T) in a local approximation (DLPNO) and near its basis limit, on B3LYP-D4's structures and vibrations of the lowest forms that a learned potential proposed, at 25 °C. Each species' form was chosen by ωB97M-V, allowing for outer waters, and so needn't be its lowest without them, or in another method. Against 553 binding constants that were measured, or follow from measured constants, ωB97M-V's values with no outer waters were 9.3 powers of ten off on average (185% of their mean size), with a mean error of +9.3. The other methods' average misses were: PBE0-D3(BJ) 10.0, r²SCAN-D4 10.1, LC-ωPBE-D3(BJ) 10.4, CCSD(T) 9.1 (on 188). Between like-charged cases that differ only in the ion or the ligand, the 2741 changes were off by 121% of their measured mean size, and 93% of the 1754 of a power of ten or more had the right sign. Within one oxidation state, the 2708 changes were off by 120% of their measured mean size, and 93% of the 1736 of a power of ten or more had the right sign. The check of ωB97M-V, whose marks were 2 powers of ten, 50% and 85%, was missed."], "members": [{"member": "Cu", "note": "[Cu(H₂O)₄]⁺ + C₂H₃O₂⁻ ⇌ [Cu(C₂H₃O₂)(H₂O)] + 3 H₂O.", "ωB97M-V": 7.7, "PBE0-D3(BJ)": 8.2, "r²SCAN-D4": 8.9, "LC-ωPBE-D3(BJ)": 8.8, "CCSD(T)": 11.8}, {"member": "Ag", "note": "[Ag(H₂O)₅]⁺ + C₂H₃O₂⁻ ⇌ [Ag(C₂H₃O₂)(H₂O)₂] + 3 H₂O. Its record lists a doubt.", "ωB97M-V": 5.4, "PBE0-D3(BJ)": 6.1, "r²SCAN-D4": 6.2, "LC-ωPBE-D3(BJ)": 6.4, "CCSD(T)": 7.5}, {"member": "Au", "note": "[Au(H₂O)₂]⁺ + C₂H₃O₂⁻ ⇌ [Au(C₂H₃O₂)(H₂O)] + H₂O.", "ωB97M-V": 9.6, "PBE0-D3(BJ)": 10.4, "r²SCAN-D4": 11.6, "LC-ωPBE-D3(BJ)": 9.6, "CCSD(T)": 11.3}], "agreement": {"margin": 0.5, "all methods": {"on_each_member's_sign": {"agree": 3, "disagree": 0}, "on_each_pair's_order": {"agree": 2, "disagree": 0, "too_close_to_tell": 1}}, "PBE0-D3(BJ) against ωB97M-V": {"on_each_member's_sign": {"agree": 3, "disagree": 0}, "on_each_pair's_order": {"agree": 3, "disagree": 0}, "mean_difference": 0.667, "mean_absolute_difference_as_percent_of_the_mean_size": 8.8, "mean_absolute_difference_in_changes_between_members_as_percent_of_their_mean_size": 7.1}, "r²SCAN-D4 against ωB97M-V": {"on_each_member's_sign": {"agree": 3, "disagree": 0}, "on_each_pair's_order": {"agree": 3, "disagree": 0}, "mean_difference": 1.33, "mean_absolute_difference_as_percent_of_the_mean_size": 17.6, "mean_absolute_difference_in_changes_between_members_as_percent_of_their_mean_size": 28.6}, "LC-ωPBE-D3(BJ) against ωB97M-V": {"on_each_member's_sign": {"agree": 3, "disagree": 0}, "on_each_pair's_order": {"agree": 3, "disagree": 0}, "mean_difference": 0.7, "mean_absolute_difference_as_percent_of_the_mean_size": 9.3, "mean_absolute_difference_in_changes_between_members_as_percent_of_their_mean_size": 26.2}, "CCSD(T) against ωB97M-V": {"on_each_member's_sign": {"agree": 3, "disagree": 0}, "on_each_pair's_order": {"agree": 2, "disagree": 0, "too_close_to_tell": 1}, "mean_difference": 2.63, "mean_absolute_difference_as_percent_of_the_mean_size": 34.8, "mean_absolute_difference_in_changes_between_members_as_percent_of_their_mean_size": 57.1}}}, {"quantity": "the product's shortest bond from the centre to that ligand, in Å", "methods_and_checks": ["B3LYP-D4 in C-PCM water, with no outer waters. Each species' form was chosen by ωB97M-V, allowing for outer waters, and so needn't be its lowest without them, or in another method."], "members": [{"member": "Cu", "note": "In [Cu(C₂H₃O₂)(H₂O)].", "B3LYP-D4": 1.873}, {"member": "Ag", "note": "In [Ag(C₂H₃O₂)(H₂O)₂].", "B3LYP-D4": 2.184}, {"member": "Au", "note": "In [Au(C₂H₃O₂)(H₂O)].", "B3LYP-D4": 2.025}]}]}